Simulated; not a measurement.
{"formula": "La2Sb", "space_group": "I4/mmm", "property": "plasma frequency and Fermi velocity", "method": {"name": "r²SCAN+rVV10", "program": "The DFT code and BoltzTraP2 26.3.1", "known_error": "In our tests on 28 metals, its plasma frequencies missed the measured ones by 13% in the median and were mostly too high, most of all in the magnets Fe and FeSn, at 1.7 and 2.6 times the measured."}, "notes": ["BoltzTraP2 interpolated the bands from 1635 irreducible k-points. The sums over the Fermi surface are at 300 K, without spin–orbit coupling. The plasma frequency is Drude's, unscreened. All electrons are taken to have one mean free path λ, which isn't calculated. Correlations that make electrons heavier are left out.", "These are the figures of the magnetic order that is given, and can change much with that order."], "caution": "The crystal's structure or ground state is in some doubt; see the notes after the results.", "structure": {"cell": {"a": 4.603, "c": 18.4}, "sites": [["La", "4c", 0, 0.5, 0], ["La", "4e", 0, 0, 0.1813], ["Sb", "4e", 0, 0, 0.3636]], "relaxed_in": "r²SCAN+rVV10", "starting_structure": "a measured one from the Crystallography Open Database"}, "values": {"plasma_frequency_eV": 2.98, "rms_fermi_velocity_1e5_m_per_s": 3.49, "resistivity_times_mean_free_path_1e-16_ohm_m2": 21.8, "lowest_plasma_frequency_eV": 1.72, "highest_plasma_frequency_eV": 3.44, "resistivity_times_mean_free_path_along_best_axis_1e-16_ohm_m2": 16.9, "resistivity_times_mean_free_path_along_worst_axis_1e-16_ohm_m2": 52.2, "spin_polarisation_of_current_percent": 26}, "ground_state": {"method": "r²SCAN+rVV10", "program": "dft", "energy_above_hull_meV_per_atom": 0, "magnetic_order": "ferromagnetic", "kind_of_order_is_decided_in_this_method": false}, "notes_on_the_results": {"notes": ["The plasma frequency is 3.44 eV in the ab plane and 1.72 along c, with a root mean square of 2.98.", "The resistivity times λ is 16.9 × 10⁻¹⁶ Ω m² in the ab plane and 52.2 along c, with a harmonic mean of 21.8.", "The mean plasma frequency is 2.37 eV for the majority spin and 1.81 eV for the minority spin, which add in squares. In these sums the two spins have 0.41 and 0.50 states per eV and atom, with root-mean-square velocities of 4.15 and 2.84 × 10⁵ m/s. With one relaxation time, the current's spin polarisation is 26%, in favour of the majority spin.", "The remaining notes are on the crystal's structure and ground state.", "The magnetic order is undecided, since the lowest states are too close to rank with confidence. DFT often gives a metal weak moments that the real one lacks, so this one's may not be real."]}, "run_times": {"this_property": ["r²SCAN+rVV10 single point with band energies, 10 runs (6 atoms, 512 k-points, spin-polarised): from 31 s (bands at 48 k-points) to 3.2 min (bands at 638 k-points) on 16 vCPUs, summing to 11 min.", "BoltzTraP2, band interpolation and Boltzmann transport, 5 runs (6 atoms, 12 bands): from 4 s (48 irreducible k-points) to 23 s (1,635 irreducible k-points) on 4 vCPUs (AMD EPYC), summing to 44 s.", "Together these used 3.1 vCPU-hours."]}}